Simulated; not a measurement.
{"formula": "Cs2VF6", "space_group": "Immm", "property": "dielectric response", "method": {"name": "r²SCAN+U (U = 1 eV on V) finite displacements for the vibrations and the Born charges, by forces and Berry phases, and HSE06 perturbation theory for the electronic permittivity, at 0 K, in its magnetic order", "program": "dft", "known_error": "In our tests of this method on magnetic insulators in which HSE06 gave a value, most of them with a U, the electronic permittivity was typically 5% from the measured one (12 crystals, whose mean errors reached 10%), and the static one typically 7% (15, many measured at room temperature, whose mean errors reached 21%)."}, "notes": ["Perturbation theory here doesn't take r²SCAN with spin, so the electronic permittivity is HSE06's, on the same structure.", "The indices and the reflectance, at normal incidence, hold well below the gap and above the vibrations, and the polarisability is by Clausius and Mossotti's relation. A single permittivity is a mean over directions, and the single index and the reflectance follow from the mean electronic permittivity. The principal indices are listed lowest first, and the birefringence is their spread.", "Tensors have x along a and y in the plane of a and b, and a Born tensor is that of the atom at its site's listed position, with a row for each direction of the field. An element's sites are numbered in the structure's order.", "The listed frequencies are harmonic, at Γ and transverse, with each degenerate set given once. Stability away from Γ wasn't calculated.", "The remaining notes are on the crystal's structure and ground state.", "In our tests on five chlorides and bromides, the gap in r²SCAN with a U was up to 1.5 eV too narrow. We have tested no fluoride, whose gap may be several eV too narrow.", "r²SCAN+U can choose the wrong magnetic order, or give one to a crystal that really has none.", "A U can give moments to a compound with one d electron that really has none, as it does the metal SrVO₃, and VO₂, whose ions really pair.", "With a U, an order of the d orbitals can distort a crystal far more than it really does."], "caution": "Some of these results are doubtful; see the notes after them.", "structure": {"cell": {"a": 6.29, "b": 6.319, "c": 9.144}, "sites": [["Cs", "4i", 0, 0, 0.2495], ["V", "2b", 0, 0.5, 0.5], ["F", "4j", 0.5, 0, 0.2045], ["F", "8n", 0.2962, 0.2089, 0]], "relaxed_in": "r²SCAN+U (U = 1 eV on V)", "starting_structure": "a calculated one from the Materials Cloud three-dimensional crystals database, as copied in the data set Massive Atomic Diversity"}, "values": {"static_permittivity": 5.54, "electronic_permittivity": 2.13, "ionic_permittivity": 3.41, "refractive_index": 1.46, "principal_refractive_indices": [1.456, 1.458, 1.461], "birefringence": 0.005, "reflectance_below_the_gap": 0.035, "electronic_polarisability_Å3_per_formula_unit": 11.9, "static_permittivity_tensor": [[5.61, 0, 0], [0, 5.64, 0], [0, 0, 5.37]], "electronic_permittivity_tensor": [[2.13, 0, 0], [0, 2.14, 0], [0, 0, 2.12]], "born_charges_e": [{"site": "Cs", "mean": 1.31, "tensor": [[1.32, 0, 0], [0, 1.32, 0], [0, 0, 1.3]]}, {"site": "V", "mean": 3.77, "tensor": [[3.81, 0, 0], [0, 3.85, 0], [0, 0, 3.64]]}, {"site": "F1", "mean": -1.07, "tensor": [[-0.78, 0, 0], [0, -0.83, 0], [0, 0, -1.61]]}, {"site": "F2", "mean": -1.06, "tensor": [[-1.23, 0.43, 0], [0.45, -1.21, 0], [0, 0, -0.76]]}], "infrared_active_frequencies_cm-1": [85, 86, 86, 165, 176, 291, 295, 304, 570, 582, 598], "permittivity_that_each_adds": [0.93, 0.9, 0.88, 0.01, 0.03, 0.08, 0.08, 0.05, 0.15, 0.15, 0.15], "other_optical_frequencies_cm-1": [62, 63, 64, 71, 74, 80, 187, 242, 273, 292, 296, 475, 595], "highest_polar_longitudinal_frequency_cm-1": 660}, "ground_state": {"method": "r²SCAN+U", "program": "dft", "energy_above_hull_meV_per_atom": 0, "magnetic_order": "ferromagnetic", "kind_of_order_is_decided_in_this_method": false}, "notes_on_the_results": {"notes": ["Of the 3.41 that the ions add to the mean permittivity, 0.93 comes from the vibration at 85 cm⁻¹ (kinetic energy 44% F, 38% Cs and 18% V), 0.90 from that at 86 cm⁻¹ (44% F, 38% Cs and 18% V) and 0.88 from that at 86 cm⁻¹ (44% F, 38% Cs and 18% V). The polar vibrations' mean frequency, weighted by what each adds and taken over inverse squares, is 95 cm⁻¹.", "The lowest optical vibration's kinetic energy is 100% Cs, and the highest one's 55% F and 45% V.", "Where the gap without exact exchange is narrow or closed, as it is here, HSE06's electronic permittivity can be far off.", "The structure's symmetry forbids piezoelectricity.", "For comparison, the crystal was relaxed again and calculated wholly in PBEsol, with a U of 2.4 eV on V. Its volume there is 1.3% smaller. Its gap on the k-mesh is then 1.40 eV. That gives a mean electronic permittivity of 2.28 and a static one of 6.70, with the lowest vibration at 55 cm⁻¹. That relaxation, and any run in PBEsol with phonons or Berry phases, count in this record's times, but not in its values.", "The remaining notes are on the crystal's structure and ground state.", "The crystal's structure is within 0.1 Å of space group I4/mmm.", "The crystal's relaxation began in space group Fm-3m with 9 atoms in the primitive cell, and didn't keep that symmetry.", "The magnetic order is undecided, since the lowest states are too close to rank with confidence.", "The gap depends on the order: in r²SCAN+U and on the same k-points, another state, with opposed spins and no net moment, has a gap that is 0.08 eV wider."]}, "run_times": {"this_property": ["r²SCAN+U finite-difference Γ-point phonons with their ground state (9 atoms, 5×5×5 k-mesh, spin-polarised): 1.8 min on 16 vCPUs (AMD EPYC).", "r²SCAN+U single point with Berry-phase polarisation, 6 runs (9 atoms, 6×6×6 k-mesh, spin-polarised): 23 to 29 s each on 4 vCPUs (AMD EPYC), summing to 2.5 min.", "r²SCAN+U single point with Berry-phase polarisation, 7 runs (9 atoms, 6×6×6 k-mesh, spin-polarised): 14 to 30 s each on 16 vCPUs (AMD EPYC), summing to 2.5 min.", "HSE06 single point (9 atoms, 48 k-points, spin-polarised): 75 s on 16 vCPUs (AMD EPYC).", "HSE06 DFPT permittivity and Born charges with their ground state (9 atoms, 48 k-points, further k-points of its own for the field's response, spin-polarised): 1.8 min on 32 vCPUs (AMD EPYC).", "PBEsol+U single point, 4 runs (9 atoms, spin-polarised): from 6 s (3×3×3 k-mesh, light settings) to 8 s (48 k-points) on 4 vCPUs (AMD EPYC), summing to 27 s.", "PBEsol+U search for the lowest filling of the orbitals, 2 runs (9 atoms, 16 k-points, spin-polarised, light settings): 5 to 37 s each on 4 vCPUs (AMD EPYC).", "PBEsol+U relaxation (9 atoms, 48 k-points, spin-polarised, 8 steps): 19 s on 4 vCPUs (AMD EPYC).", "PBEsol+U relaxation (9 atoms, 200 k-points, spin-polarised, 2 steps): 8 s on 16 vCPUs (AMD EPYC).", "PBEsol+U single point with band energies, 2 runs (9 atoms, 200 k-points, spin-polarised): 15 s (bands at 8 k-points) and 28 s (bands at 76 k-points) on 4 vCPUs (AMD EPYC).", "PBEsol+U DFPT Γ-point phonons, permittivity and Born charges with their ground state (9 atoms, 5×5×5 k-mesh, further k-points of its own for the field's response, spin-polarised): 70 s on 16 vCPUs (AMD EPYC).", "Together these used 3.1 vCPU-hours."]}}